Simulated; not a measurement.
{"formula": "YIr6Ge4", "space_group": "P-6m2", "property": "electric field gradients and quadrupole couplings", "method": {"name": "r²SCAN", "program": "dft", "known_error": "These runs use's own PAW data, which differ from the ground state's."}, "notes": ["The gradients are for atoms at rest. Vzz is the tensor's principal value of largest size. A coupling is the size of eQVzz/h, for the isotope's tabulated quadrupole moment Q (Stone, IAEA, INDC(NDS)-0833, 2021). A site's number counts its element's sites in the structure's order.", "Spin–orbit coupling is left out, which can move the gradients at and beside Ir. In our tests it moved some heavy elements' by next to nothing, and Bi's in Bi₂Se₃ by over half."], "caution": "Some of these results are doubtful; see the notes after them.", "values": {"sites": {"Y": {"Vzz_1e21_V_per_m2": -4.5, "asymmetry": 0.0}, "Ir1": {"Vzz_1e21_V_per_m2": 14.2, "asymmetry": 0.45, "Vzz_axis": "at right angles to c", "isotope": "191Ir", "quadrupole_coupling_size_MHz": 280, "highest_NQR_line_MHz": 144}, "Ir2": {"Vzz_1e21_V_per_m2": 8.52, "asymmetry": 0.64, "Vzz_axis": "along c", "isotope": "191Ir", "quadrupole_coupling_size_MHz": 168, "highest_NQR_line_MHz": 89.5}, "Ge1": {"Vzz_1e21_V_per_m2": 2.06, "asymmetry": 0.0, "isotope": "73Ge", "quadrupole_coupling_size_MHz": 9.75, "highest_NQR_line_MHz": 1.62}, "Ge2": {"Vzz_1e21_V_per_m2": 7.13, "asymmetry": 0.99, "isotope": "73Ge", "quadrupole_coupling_size_MHz": 33.8, "highest_NQR_line_MHz": 5.15}}}, "structure": {"cell": {"a": 7.162, "c": 3.876}, "sites": [["Y", "1a", 0, 0, 0], ["Ir", "3j", 0.5339, 0.4661, 0], ["Ir", "3k", 0.1985, 0.8015, 0.5], ["Ge", "1c", "1/3", "2/3", 0], ["Ge", "3k", 0.806, 0.194, 0.5]], "relaxed_in": "r²SCAN", "starting_structure": "a guess, made by putting other elements into another crystal's structure, and relaxing or resizing it with learned potentials"}, "ground_state": {"method": "r²SCAN", "program": "dft", "energy_above_hull_meV_per_atom": 3, "magnetic_order": "none"}, "notes_on_the_results": {"notes": ["By Löwdin's projections in the DFT code, Ir1's d orbitals hold 8.06 electrons, and dxy + dx²−y² − (dxz + dyz)/2 − dz² is +0.06, with z along the axis of Vzz; Ir2's d orbitals hold 8.13 electrons, and dxy + dx²−y² − (dxz + dyz)/2 − dz² is −0.08, with z along the axis of Vzz. These counts move charge from anions to cations, so they compare only between sites with like neighbours, and to about 0.03 electron. A positive imbalance makes Vzz more positive, but uneven p orbitals, which aren't counted, often outweigh it.", "The gradient at Ir1 and Ir2 is less sure than the known error says.", "At Y, Ge1 and Ge2, a coarser mesh of k-points may change the gradient by up to a quarter, or by 0.04 × 10²¹ V/m² where it is small.", "Where the asymmetry is near 1, Vzz's sign and axis say little."]}, "run_times": {"this_property": ["r²SCAN single point with electric field gradients (11 atoms, 1,296 k-points): 93 s on 4 vCPUs (Intel Xeon).", "r²SCAN single point with electric field gradients on a coarser k-mesh as a check (11 atoms, 637 k-points): 46 s on 4 vCPUs (Intel Xeon).", "r²SCAN single point (11 atoms, 637 k-points): 44 s on 4 vCPUs (AMD EPYC).", "Together these used 12 vCPU-minutes."]}}